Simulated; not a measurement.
{"material": "amorphous Mg₀.₉Lu₀.₁O₁.₀₅ on GaN", "family": "amorphous insulators on GaN and silicon carbide", "design": {"channel": "GaN", "host": "Mg", "guest": "Lu", "share": 0.1, "nitrogen": 0}, "what": "band alignment of amorphous Mg₀.₉Lu₀.₁O₁.₀₅ on GaN(0001)", "method": "The line-up is the mean of 4 stacks in r²SCAN, and the insulator's edges are the median of 5 vibrating cells in dielectric-dependent PBE0. All were quenched with the learned potential PET-MAD. The channel's edges are HSE06's, with spin–orbit coupling. The code is our DFT code, but for the channel's lattice and spin–orbit shift and the permittivity, which are VASP's. The interfaces are abrupt, with no interlayer. A stack has a gap if r²SCAN gives it over 0.3 eV at its one k-point. The others are averaged in, and the barriers are unsound if they are the majority. VASP is version 6.6.1, in our patched build r9 for the channel, and its unpatched build for the permittivity. Stacks and cells of the glass are tested by their structures, with limits of our own, and those that fail are left out of the means. A stack fails if no chain of bonds leads through its insulator, if it holds a molecule of N₂, or if it partly crystallised. A cell of the glass fails for either of the last two reasons, and also counts as partly crystallised if neighbouring cations' bond-order vectors q₆ overlap by over 0.5 on average. One with a bond between two anions is also run in r²SCAN on 2×2×2 k-points, and fails unless it has a gap of at least 0.5 eV there. Any that fail several tests are counted under only one. The method's own check against measurements was made without these tests. The optical permittivity is from r²SCAN in VASP.", "check_against_measurements": {"summary": "Barriers for holes were compared with 18 photoemission values from three groups, mostly of simple oxides on GaN. A change of insulator within one group's values was 0.63 eV off, against 1.03 eV for predicting no change, but among the metal oxides alone it was hardly better than predicting no change. Barriers for electrons failed the same check (1.6 eV off, no better than no change), and oxynitrides, the interface's own dipole and the other properties are unchecked.", "properties": {"barrier for holes": {"bar": "missed, with an error in a change of 0.63 eV, where 0.5 was allowed and predicting no change gives 1.03", "least_change_taken_as_resolved": "0.65 eV"}}, "failed": {"barrier for electrons": "an error in a change of 1.63 eV, against a bar of 0.50 and 1.60 for predicting no change"}}, "known_limit": "Against 12 measured cases on GaN and SiC, ten of this method's conduction edges were within about 0.8 eV, as often high as low. MgO's was about 3 eV too low, and that of an oxide of Al and Ti 1.5 eV too high. So a change in the barrier for electrons between insulators was no better than predicting none.", "caveats": ["By our own rule, a cell is partly crystallised if its cations' strongest Bragg peak is over half a perfect crystal's. Glassy ones have 0.15 to 0.4 of it, and some lie between.", "The hybrid's gaps of these glasses can miss those of real films by about 2 eV either way. Silica's is 9.9 eV against a measured 8.9 (Afanas'ev and Stesmans, 2000), and MgO's barriers on GaN are 2.3 eV for holes and 0.1 for electrons, against a measured 1.2 and 2.8 (Supardan and colleagues, 2019)."], "percent_of_stacks_with_a_gap": null, "channel_gap_ev": 3.154, "values": {"electron_barrier_ev": null, "hole_barrier_ev": null, "insulator_gap_ev": 5.676, "density_g_cm3": 3.783, "optical_permittivity": 2.997}, "standard_errors_of_sampling": {"electron_barrier_ev": null, "hole_barrier_ev": null, "insulator_gap_ev": 0.082, "density_g_cm3": 0.04, "optical_permittivity": 0.023}, "tests_of_the_structures": {"stacks": {"calculated": 10, "passed": 4, "partly_crystallised": 6}, "cells_of_the_glass": {"calculated": 6, "passed": 5, "partly_crystallised": 1}}, "definitions": "The barrier for holes is the channel's valence edge less the insulator's, and that for electrons is the insulator's conduction edge less the channel's. By our own rule, the glass's valence edge passes over one filled level for every 20 anions, which in oxides usually puts it 0.2 to 0.7 eV under the highest, and with nitrogen can put it further. Its conduction edge passes over up to as many empty levels that are spread over fewer than ten atoms.", "notes_on_the_results": {"why_null": "On GaN, this method put the conduction edge about 3 eV too low for MgO, and 1.5 eV too high for an oxide of Al and Ti, so it gives no barrier for electrons for insulators like those. Values of percent_of_stacks_with_a_gap and hole_barrier_ev that aren't known to be sound are left out."}, "run_times": ["r²SCAN and HSE06 on the channel's crystal in our DFT code (4 atoms): 11 s on 16 vCPUs (Intel Xeon).", "melt, quench and vibrations of the glass with PET-MAD, 6 runs (127 atoms): 2,328 to 3,418 s each on 4 vCPUs (AMD EPYC).", "r²SCAN relaxation of the glass in our DFT code, 6 runs (127 atoms): 102 to 256 s each on 16 vCPUs (AMD EPYC, Intel Xeon).", "levels of the glass in our DFT code, once with HSE06 and twice with dielectric-dependent PBE0, 6 runs (127 atoms): 384 to 1,057 s each on 16 vCPUs (AMD EPYC, Intel Xeon).", "melt and quench of the insulator on the channel with PET-MAD, 10 runs (308 atoms): 1,172 to 2,961 s each on 16 vCPUs (AMD EPYC).", "r²SCAN relaxation of the stack in our DFT code, 10 runs (398 atoms): 332 to 624 s each on 16 vCPUs (AMD EPYC, Intel Xeon)."]}